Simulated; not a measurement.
{"formula": "Mn3Cr2Sn(PO4)6", "space_group": "P1", "property": "orbital make-up of the electronic states", "method": {"name": "r²SCAN+U (U = 1.7 eV on Mn and 1 eV on Cr), with Löwdin's projections of the states", "program": "our DFT code", "known_error": "In our tests on eleven compounds of Cr to Ni, VASP's U, which acts on other orbitals than our DFT code's, gave the d states 1 to 9 points more of the valence edge, in one made the lowest empty state another band's, and moved the d states' centre up by up to 0.4 eV and the anion's p down by up to 0.6 in the five where those were compared, while another choice of orbitals often changes a share by 10 to 60% of itself."}, "notes": ["Our DFT code projects the states on free atoms' orbitals, made orthogonal by Löwdin's method, and our own script averages over energy, so counts and shares are approximate.", "A shell's centre is the mean energy of the middle 80% of its filled states, over all its element's atoms, and its marks are the means around their 10% and 90% points. Its count includes its share of the bonds, so a formally empty shell has one too.", "Energies are from the valence-band top, and states are counted down to −12 eV, or −17 for Sn 5s. A shell may have gaps between its marks, so its centre is a mean and needn't be a level. Weight in a distant band can pull a mark far out, and the centre too.", "The U lowers the filled states of the shell that it acts on and raises the empty ones, so these figures depend on its size.", "The shares of the highest filled and the lowest empty state are means over any states that are degenerate with them. Those within 0.3 eV can differ, since a flatter band nearby can outweigh that state.", "The rest of the states lies in shells that aren't named, such as most elements' outer s, or in no orbital, as between the atoms. Most metals' empty p shells aren't projected on, so their neighbours' counts and shares take in part of that weight.", "These states are calculated without spin–orbit coupling, which would split Sn 5p.", "The remaining notes are on the crystal's structure and ground state.", "In our tests on oxides, the gap in r²SCAN with a U missed measured ones by 0.5 eV on average, and was about as often too wide as too narrow.", "r²SCAN+U can choose the wrong magnetic order, or give one to a crystal that really has none.", "With a U, an order of the d orbitals can distort a crystal far more than it really does."], "caution": "Some of these results are doubtful; see the notes after them.", "values": {"filled_shells": {"Mn 3d": {"electrons_per_atom": 5.0, "centre_eV": -3.66, "lower_mark_eV": -7.1, "upper_mark_eV": -0.8}, "Cr 3d": {"electrons_per_atom": 4.0, "centre_eV": -4.07, "lower_mark_eV": -7.4, "upper_mark_eV": -2.2}, "Sn 5s": {"electrons_per_atom": 0.6, "centre_eV": -10.04, "lower_mark_eV": -11.5, "upper_mark_eV": -5.2}, "Sn 5p": {"electrons_per_atom": 0.9, "centre_eV": -7.51, "lower_mark_eV": -10.4, "upper_mark_eV": -4.3}, "P 3p": {"electrons_per_atom": 1.0, "centre_eV": -6.84, "lower_mark_eV": -8.6, "upper_mark_eV": -3.8}, "O 2p": {"electrons_per_atom": 5.1, "centre_eV": -4.68, "lower_mark_eV": -8.5, "upper_mark_eV": -2.1}}, "shares_within_0.3_eV_of_the_valence_band_top_percent": {"Mn 3d": 60, "O 2p": 32, "Cr 3d": 2, "P 3p": 2, "the rest": 5}, "shares_within_0.3_eV_of_the_conduction_band_bottom_percent": {"Mn 3d": 55, "O 2p": 28, "Cr 3d": 6, "P 3p": 2, "the rest": 9}, "shares_of_the_highest_filled_state_percent": {"Mn 3d": 59, "O 2p": 32, "Cr 3d": 2, "P 3p": 1, "the rest": 5}, "shares_of_the_lowest_empty_state_percent": {"Mn 3d": 54, "O 2p": 25, "Cr 3d": 7, "P 3p": 2, "Sn 5s": 2, "the rest": 10}}, "structure": {"cell": {"a": 8.224, "b": 8.376, "c": 8.462, "alpha": 61.5, "beta": 62.61, "gamma": 62.3}, "sites": [["Mn", "1a", 0, 0, 0], ["Mn", "1a", 0.1944, 0.2105, 0.2074], ["Mn", "1a", 0.4851, 0.501, 0.4965], ["Cr", "1a", 0.3408, 0.3563, 0.353], ["Cr", "1a", 0.8428, 0.8612, 0.859], ["Sn", "1a", 0.6904, 0.7136, 0.7099], ["P", "1a", 0.0911, 0.8035, 0.4041], ["P", "1a", 0.2862, 0.598, 0.9097], ["P", "1a", 0.3925, 0.1097, 0.7918], ["P", "1a", 0.5844, 0.9063, 0.3002], ["P", "1a", 0.7923, 0.4026, 0.1012], ["P", "1a", 0.889, 0.3078, 0.6008], ["O", "1a", 0.0129, 0.8264, 0.2644], ["O", "1a", 0.0857, 0.752, 0.9198], ["O", "1a", 0.0942, 0.2962, 0.4587], ["O", "1a", 0.1575, 0.9667, 0.3548], ["O", "1a", 0.2509, 0.6007, 0.4242], ["O", "1a", 0.2554, 0.0313, 0.8046], ["O", "1a", 0.2694, 0.4433, 0.1137], ["O", "1a", 0.3423, 0.1729, 0.9506], ["O", "1a", 0.3442, 0.5244, 0.7566], ["O", "1a", 0.4193, 0.2664, 0.5883], ["O", "1a", 0.4264, 0.1095, 0.2859], ["O", "1a", 0.4401, 0.6694, 0.8866], ["O", "1a", 0.5082, 0.7484, 0.3577], ["O", "1a", 0.587, 0.4208, 0.2452], ["O", "1a", 0.6024, 0.9544, 0.7814], ["O", "1a", 0.6526, 0.8772, 0.4558], ["O", "1a", 0.7337, 0.9193, 0.1032], ["O", "1a", 0.7369, 0.3631, 0.5152], ["O", "1a", 0.7802, 0.6124, 0.9483], ["O", "1a", 0.8379, 0.2598, 0.0183], ["O", "1a", 0.8429, 0.4625, 0.6764], ["O", "1a", 0.8951, 0.1076, 0.7524], ["O", "1a", 0.9409, 0.7882, 0.6094], ["O", "1a", 0.9481, 0.3614, 0.1777]], "relaxed_in": "r²SCAN+U (U = 1.7 eV on Mn and 1 eV on Cr)", "starting_structure": "a calculated one from the Alexandria database"}, "ground_state": {"method": "r²SCAN+U", "program": "our DFT code", "energy_above_hull_meV_per_atom": 95, "magnetic_order": "antiferromagnetic"}, "notes_on_the_results": {"notes": ["What a shell has below the lowest energy that is counted, as in the 2s bands of N, O and F, is left out, so its count can be short. That limit may run through a band here, so the marks and centres of Sn 5p may depend on it.", "The remaining notes are on the crystal's structure and ground state.", "The crystal's relaxation began in space group R3 with 36 atoms in the primitive cell, and didn't keep that symmetry.", "The electrons with a U may settle in several states, and this is the lowest that a search found in this cell."]}, "run_times": {"this_property": ["Our DFT code, r²SCAN+U single point with density of states (72 atoms, 48 k-points, 245-point k-mesh for the density of states, spin-polarised): 41 min on 16 vCPUs (AMD EPYC)."]}}